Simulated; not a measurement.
{"fragment": "MoOCl2", "formula": "MoOCl2", "face": "Mo₃Si(110)", "about": "Part of a network of reactions for the thermal atomic layer deposition of Mo3Si on itself. The slab was cut from the crystal at rev-vdW-DF2's lattice (a = 4.891 Å), and is 6.7 Å thick, with its lowest 44% of atoms held and Si outermost. In rev-vdW-DF2 it had the lowest surface energy of 15 endings of 5 low-index faces that aren't polar, each in its smallest cell, at chemical potentials midway between those of the film's equilibria with its two neighbouring solids. In rev-vdW-DF2's tests of this slab with Cl, CO and an adatom, a finer k-mesh than the energies' moved an energy of adsorption by up to 0.008 eV (0.5%), a wider cell (where the site was the same) by 0.005 eV (0.3%), and more held layers by 0.05 eV (3.1%), where the percentages are of those energies' mean size.", "method": "Plane-wave PAW DFT. rev-vdW-DF2 made the structures and vibrations, from starts that learned potentials proposed, and r²SCAN+rVV10, optB88-vdW and RPBE are single points on those structures. optB88-vdW is close kin to rev-vdW-DF2, so their agreement shows little, and RPBE has no dispersion, so it binds large fragments too weakly. A star marks what is adsorbed. Each fragment is alone in its cell on a clean face, where a film that grows is crowded and rough. Energies are electronic, with no zero-point energy unless they say so. The slab is Mo48Si24, with its lowest 32 atoms held, in a cell of 1.35 nm² by 22.5 Å, with a dipole correction. Its k-mesh is 2×2 shifted for structures and 3×3 shifted for energies, which are extrapolated from a Gaussian smearing of 0.2 eV. Each energy had a search for lower electronic states. rev-vdW-DF2's also tested for a magnet, and the other methods have spin only where it found one. Free molecules and solids were relaxed in rev-vdW-DF2 too, in cells and meshes of their own, and each method has one cutoff for them and the slab. Atoms count as bonded within 1.22 times the sum of their covalent radii plus 0.1 Å, and hollows of different stacking aren't told apart. Wavenumbers are with the slab held still, so by the reduced mass the stretch of a bond to one of its atoms is too low, by up to about half where that atom is much the lighter.", "search": "The learned potential PET-MAD relaxed 112 starts, which were made by docking it at random sites. It then tried 64 changes to the lowest. Another learned potential relaxed 144 more starts. DFT relaxed 5 of the proposed structures.", "known_errors": ["Against 9 binding energies of H, O and small molecules on Ru, Rh and Ir, derived from measurements, the mean absolute error was 0.33 eV (29% of the mean size) in rev-vdW-DF2, 0.49 (43%) in r²SCAN+rVV10, 0.33 (29%) in optB88-vdW and 0.29 (25%) in RPBE. In rev-vdW-DF2, all of them were too strong. RPBE's error is mostly that of NH₃ and two alkanes, which it binds too weakly or not at all. In rev-vdW-DF2, 7 differences between them of over 0.2 eV (0.61 on average) were 25% off, and 100% had the right sign. So rev-vdW-DF2 missed our pass mark (0.2 eV and 25%, with differences under 50% off and 85% right in sign). Trends between faces are barely tested. No measured case had a halogen, a precursor or a large ligand, or was on Mo or a compound.", "In all 26 whole reactions that were checked against tabulated enthalpies (of metal halides, carbonyls and RuO₄), all four methods put the way from the gaseous precursor to the film too far uphill, by a mean 1.6 to 1.9 eV a molecule (47% to 57% of the mean size). Their spread doesn't show this error, and how it's shared among the steps is unknown.", "A random 75 early fragments were searched again, about three times as hard and from another seed. In rev-vdW-DF2 that found a state over 0.1 eV lower (3% of a mean formation energy) in 6 of them, by at most 0.8 eV. The larger ones among them had had about 50 to 65 starts on PET-MAD, where later ones have 112."], "first_starts_that_became_something_else_on_PET-MAD": {"MoOCl* + Cl*": 6, "MoCl2* + O*": 2}, "adsorption_energy_eV": {"reaction": "MoOCl2(g) → MoOCl2*", "unpaired_electrons_in_the_gas": 2, "rev-vdW-DF2": -3.87, "r²SCAN+rVV10": -3.78, "optB88-vdW": -3.79, "RPBE": -2.23, "range": "1.64 eV, 48% of their mean size (0.09 eV without RPBE)", "signs": "agree"}, "formation_energy_eV": {"reaction": "Mo(solid) + 2 HCl(g) + H2O(g) → MoOCl2* + 2 H2(g)", "rev-vdW-DF2": -2.79, "r²SCAN+rVV10": -2.81, "optB88-vdW": -3.01, "RPBE": -1.66, "range": "1.35 eV, 53% of their mean size (0.22 eV without RPBE)", "signs": "agree"}, "desorption": {"about": "Whole, by detailed balance with an ideal gas, assuming that every collision sticks with no barrier, on 15 sites a nm². It may react sooner. The adsorbate's atoms vibrate harmonically on a rigid slab, with imaginary modes and those under 50 cm⁻¹ raised to that, which understates the entropy of what is loosely bound.", "°C": [200, 300, 400], "rev-vdW-DF2_zero_point_change_on_adsorbing_eV": 0.03, "free_energy_of_adsorption_at_10_Pa_eV": {"rev-vdW-DF2": [-2.37, -2.06, -1.77], "r²SCAN+rVV10": [-2.28, -1.98, -1.68], "optB88-vdW": [-2.29, -1.99, -1.69], "RPBE": [-0.73, -0.43, -0.13]}, "log10_rate_constant_per_s": {"rev-vdW-DF2": [-21.4, -14.4, -9.5], "r²SCAN+rVV10": [-20.5, -13.6, -8.9], "optB88-vdW": [-20.6, -13.7, -8.9], "RPBE": [-4.0, -0.1, 2.7], "range": [17.4, 14.3, 12.2], "range_without_RPBE": [0.9, 0.8, 0.6]}}, "in_rev-vdW-DF2": {"bonded": "Mo to 3 Mo and 2 Si; Cl to 1 Mo; O to 1 Mo and 1 Si", "bonds_to_the_slab_Å": {"Mo1–Si(s)": [2.43, 2.58], "Mo1–Mo(s)": [2.79, 2.83, 3.14], "Cl3–Mo(s)": [2.53], "O4–Si(s)": [1.73], "O4–Mo(s)": [2.13]}, "own_bonds_Å": {"Mo1–Cl2": 2.33, "Mo1–Cl3": 2.6, "Mo1–O4": 2.09}, "bader_charge_e": -1.46, "bader_charges_e": {"Mo1": 0.93, "Cl2": -0.51, "Cl3": -0.55, "O4": -1.33}, "work_function_eV": {"clean": 4.7, "with_it": 5.42}, "d_band_centre_of_the_bonded_atoms_when_clean_eV": -0.34, "largest_move_of_a_slab_atom_Å": 0.19, "wavenumbers_cm-1": "23 76 109 128 156 191 200 238 302 344 411 541", "poses_and_their_eV_above_it_on_the_structures_mesh": [["Mo to 3 Mo and 2 Si; Cl to 1 Mo; O to 1 Mo and 1 Si", 0.0], ["Mo to 2 Mo and 1 Si; Cl to 1 Mo; O to 1 Mo", 0.32], ["Mo to 3 Mo and 1 Si; Cl to 1 Mo (×2); O to 1 Mo and 1 Si", 0.48]], "structure_Å": "Mo1 0.00 0.00 1.07; Cl2 -1.04 0.08 3.16; Cl3 0.55 -2.42 1.86; O4 -0.43 2.04 1.08; Mo(s) 0.47 -0.70 -1.63; Mo(s) -1.54 0.72 -1.56; Mo(s) 0.90 2.06 -0.59; Si(s) 2.40 0.03 0.11; Si(s) -1.70 -1.39 0.04; Mo(s) 0.11 -3.28 -0.48; Si(s) -1.54 2.92 0.09"}, "doubts": ["Some of these results are doubtful; see the notes after them."], "notes_on_the_results": {"doubts": ["In DFT 1 of its 5 starts didn't stay whole, and the lowest of those became MoOCl* + Cl*, so this minimum may be a high and short-lived one, whose energy is no guide to how strongly the face binds it."]}, "run_times": ["a search for a fragment's poses with the learned potential PET-MAD (76 atoms): 449 s on 16 vCPUs (AMD EPYC).", "relaxations with a learned potential, and not DFT (76 atoms): 16 s on one shared H100.", "rev-vdW-DF2 relaxation of a slab, 6 runs (72 to 76 atoms): 31 to 271 s each on 16 vCPUs (AMD EPYC).", "rev-vdW-DF2 single point on a slab, with a search for lower electronic states, 3 runs (72 to 76 atoms): 19 to 362 s each on 16 vCPUs (AMD EPYC).", "r²SCAN+rVV10 single point on a slab, with a search for lower electronic states, 2 runs (72 to 76 atoms): 95 to 209 s each on 16 vCPUs (AMD EPYC).", "optB88-vdW single point on a slab, with a search for lower electronic states, 2 runs (72 to 76 atoms): 30 to 61 s each on 16 vCPUs (AMD EPYC).", "RPBE single point on a slab, with a search for lower electronic states, 2 runs (72 to 76 atoms): 39 to 56 s each on 16 vCPUs (AMD EPYC).", "rev-vdW-DF2 force constants of an adsorbate by finite differences in the DFT code (76 atoms): 434 s on 16 vCPUs (AMD EPYC)."]}